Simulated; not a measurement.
{"formula": "SrMg2PtAu", "space_group": "I4mm", "property": "electric field gradients and quadrupole couplings", "method": {"name": "r²SCAN", "program": "dft", "known_error": "These runs use's own PAW data, which differ from the ground state's."}, "notes": ["The gradients are for atoms at rest. Vzz is the tensor's principal value of largest size. A coupling is the size of eQVzz/h, for the isotope's tabulated quadrupole moment Q (Stone, IAEA, INDC(NDS)-0833, 2021).", "Spin–orbit coupling is left out, which can move the gradients at and beside Pt and Au. In our tests it moved some heavy elements' by next to nothing, and Bi's in Bi₂Se₃ by over half.", "We haven't compared a gradient at Pt with measurement, so the known error doesn't cover it."], "caution": "Some of these results are doubtful; see the notes after them.", "values": {"sites": {"Sr": {"Vzz_1e21_V_per_m2": 4.7, "asymmetry": 0.0, "isotope": "87Sr", "quadrupole_coupling_size_MHz": 34.7, "highest_NQR_line_MHz": 5.78}, "Mg": {"Vzz_1e21_V_per_m2": -0.9, "asymmetry": 0.08, "isotope": "25Mg", "quadrupole_coupling_size_MHz": 4.32, "highest_NQR_line_MHz": 1.29}, "Pt": {"Vzz_1e21_V_per_m2": -18.9, "asymmetry": 0.0}, "Au": {"Vzz_1e21_V_per_m2": -26.4, "asymmetry": 0.0, "Vzz_axis": "along c (towards a neighbouring Pt)", "isotope": "197Au", "quadrupole_coupling_size_MHz": 350, "highest_NQR_line_MHz": 175}}}, "structure": {"cell": {"a": 4.319, "c": 12.112}, "sites": [["Sr", "2a", 0, 0, 0], ["Mg", "4b", 0, 0.5, 0.2403], ["Pt", "2a", 0, 0, 0.6106], ["Au", "2a", 0, 0, 0.3845]], "relaxed_in": "r²SCAN", "starting_structure": "a calculated one from the Open Quantum Materials Database"}, "ground_state": {"method": "r²SCAN", "program": "dft", "energy_above_hull_meV_per_atom": 10, "magnetic_order": "none"}, "notes_on_the_results": {"notes": ["By Löwdin's projections in the DFT code, Au's d orbitals hold 9.77 electrons, and dxy + dx²−y² − (dxz + dyz)/2 − dz² is +0.02, with z along the axis of Vzz. These counts move charge from anions to cations, so they compare only between sites with like neighbours, and to about 0.03 electron. A positive imbalance makes Vzz more positive, but uneven p orbitals, which aren't counted, often outweigh it.", "The gradient at Pt is what is left of large parts that cancel.", "The gradient at Au is less sure than the known error says. Those of linear gold(I) were 11 to 38% too small, and those of square-planar gold(III) up to 1.9 mm/s off, most of all where the measured one is near zero.", "At Sr, Mg and Pt, a coarser mesh of k-points may change the gradient by up to a quarter, or by 0.04 × 10²¹ V/m² where it is small."]}, "run_times": {"this_property": ["r²SCAN single point with electric field gradients (5 atoms, 4,000 k-points): 2.0 min on 4 vCPUs (Intel Xeon).", "r²SCAN single point with electric field gradients on a coarser k-mesh as a check (5 atoms, 1,728 k-points): 31 s on 4 vCPUs (Intel Xeon).", "r²SCAN single point (5 atoms, 800 k-points): 19 s on 4 vCPUs (AMD EPYC).", "Together these used 11 vCPU-minutes."]}}